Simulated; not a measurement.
{"formula": "Y5Si2Se2", "space_group": "Cmce", "property": "orbital make-up of the electronic states", "method": {"name": "r²SCAN, with Löwdin's projections of the states", "program": "our DFT code", "known_error": "In our tests on 61 crystals, our DFT code and VASP agreed within 0.05 eV on a centre and 1 point on a share nine times in ten, but another choice of orbitals often changes a share by 10 to 60% of itself, and typically moves a centre by 0.1 eV, or by 0.3 for an early metal's d and 0.7 for a metal's p."}, "notes": ["Our DFT code projects the states on free atoms' orbitals, made orthogonal by Löwdin's method, and our own script averages over energy, so counts and shares are approximate.", "A shell's centre is the mean energy of the middle 80% of its filled states, over all its element's atoms, and its marks are the means around their 10% and 90% points. Its count includes its share of the bonds, so a formally empty shell has one too.", "Energies are from the Fermi level, and states are counted down to −17 eV. A shell may have gaps between its marks, so its centre is a mean and needn't be a level. Weight in a distant band can pull a mark far out, and the centre too.", "Densities of states are of both spins, and are converged to about 5%, except beside narrow peaks and in dips. Those at the Fermi level are averaged over about 0.1 eV, so beside a steep edge they take in its tail.", "The rest of the states lies in shells that aren't named, such as most elements' outer s, or in no orbital, as between the atoms. Most metals' empty p shells aren't projected on, so their neighbours' counts and shares take in part of that weight.", "The d shell of Y is wide enough to take in part of the neighbours' states, so its weight in the filled states and at the Fermi level can be too high.", "These states are calculated without spin–orbit coupling, which would split Se 4p."], "caution": "The crystal's structure or ground state is in some doubt; see the notes after the results.", "values": {"filled_shells": {"Y 4d": {"electrons_per_atom": 2.2, "centre_eV": -2.49, "lower_mark_eV": null, "upper_mark_eV": -0.2}, "Si 3p": {"electrons_per_atom": 3.1, "centre_eV": -2.57, "lower_mark_eV": -4.4, "upper_mark_eV": -1.4}, "Se 4p": {"electrons_per_atom": 4.6, "centre_eV": -4.86, "lower_mark_eV": -5.7, "upper_mark_eV": -3.7}}, "states_at_the_fermi_level_per_eV_per_atom": 0.63, "mean_states_per_eV_per_atom_in_ranges_from_the_fermi_level": {"−1.5 to 0 eV": 0.38, "−0.3 to 0 eV": 0.62, "0 to 0.3 eV": 0.57, "0 to 1.5 eV": 0.64}, "shares_at_the_fermi_level_percent": {"Y 4d": 86, "Si 3p": 4, "Se 4p": 2, "the rest": 8}, "states_at_the_fermi_level_per_eV_per_atom_of_its_element": {"Y 4d": 0.96, "Si 3p": 0.12, "Se 4p": 0.053}}, "structure": {"cell": {"a": 14.573, "b": 7.613, "c": 7.619}, "sites": [["Y", "4a", 0, 0, 0], ["Y", "16g", 0.1321, 0.1678, 0.3338], ["Si", "8f", 0, 0.127, 0.6265], ["Se", "8d", 0.2023, 0, 0]], "relaxed_in": "r²SCAN", "starting_structure": "a calculated one from the Alexandria database"}, "ground_state": {"method": "r²SCAN", "program": "our DFT code", "energy_above_hull_meV_per_atom": 102, "magnetic_order": "ferromagnetic", "kind_of_order_is_decided_in_this_method": false}, "notes_on_the_results": {"notes": ["Part of Y 4d lies far down, among the s bands, which pull its lower mark down to −7.4 eV, so that isn't given as a value.", "Within 1.5 eV of the Fermi level the density of states, per eV and atom and averaged over about 0.1 eV, is highest (0.83) at +0.50 eV. Unaveraged, it is under 0.002, as in a gap or a very light band, from about −1.38 to −1.08 eV.", "The remaining notes are on the crystal's structure and ground state.", "The magnetic order is undecided, since the lowest states are too close to rank with confidence. DFT often gives a metal weak moments that the real one lacks, so this one's may not be real."]}, "run_times": {"this_property": ["Our DFT code, r²SCAN single point with density of states (18 atoms, 180 k-points, 900-point k-mesh for the density of states, spin-polarised): 4.5 min on 16 vCPUs (Intel Xeon)."]}}